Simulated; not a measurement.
{"formula": "TlCdTeCl", "space_group": "P3m1", "property": "band gap", "method": {"name": "HSE06, without phonons or spin–orbit coupling, but for the values that name the coupling", "program": "dft", "known_error": "In our tests on ten halides of Tl or Pb, HSE06 without spin–orbit coupling missed the measured gap by 0.3 eV on average, either way."}, "notes": ["HSE06's band edges were sought on its k-mesh, at points where the ground state's bands lie at or near their edges, and where its own levels pointed to a narrower gap. So a place that symmetry doesn't fix is usually taken from those bands, and is only rough.", "The change that spin–orbit coupling makes to the gap is from HSE06 made self-consistent with it.", "In our tests on five halides of Tl or Pb, HSE06's gap with the coupling was 0.4 to 1.0 eV narrower than the measured one.", "Coordinates of k are in the reciprocal axes of the conventional cell."], "values": {"band_gap_eV": 2.45, "gap_type": "indirect", "valence_top_at": "near k = (0.04, 0.04, 0.5)", "conduction_bottom_at": "A", "least_direct_gap_eV": 2.52, "least_direct_gap_at": "near k = (0.01, 0.01, 0.5)", "band_gap_with_spin_orbit_eV": 2.18, "gap_type_with_spin_orbit": "direct, or nearly so", "least_direct_gap_with_spin_orbit_eV": 2.18}, "structure": {"cell": {"a": 4.585, "c": 7.486}, "sites": [["Tl", "1a", 0, 0, 0], ["Cd", "1b", "1/3", "2/3", 0.4475], ["Te", "1c", "2/3", "1/3", 0.318], ["Cl", "1b", "1/3", "2/3", 0.7881]], "relaxed_in": "r²SCAN+rVV10", "starting_structure": "a calculated one from the Alexandria database"}, "ground_state": {"method": "r²SCAN+rVV10", "program": "dft", "energy_above_hull_meV_per_atom": 63, "band_gap_eV": 2.08, "band_gap_with_spin_orbit_eV": 1.83, "magnetic_order": "none"}, "notes_on_the_results": {"notes": ["At their nearest, the two edges' k-points lie 0.12 Å⁻¹ apart."]}, "run_times": {"this_property": ["HSE06 single point with band energies, 2 runs (4 atoms, bands at 5 k-points): 11 s (36 k-points) and 18 s (75 k-points) on 16 vCPUs (Intel Xeon).", "HSE06+SOC single point with band energies (4 atoms, 36 k-points, bands at 5 k-points): 2.5 min on 16 vCPUs (Intel Xeon).", "Together these used 47 vCPU-minutes."]}}